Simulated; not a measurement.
{"formula": "BaLa2In2Se7", "space_group": "Pbam", "property": "cell", "units": {"volume": "Å³ per atom", "a": "Å", "b": "Å", "c": "Å"}, "notes": ["A calculated cell leaves out zero-point and thermal expansion, unless its method names them.", "The starting structure is a calculated one from the Open Quantum Materials Database, with 24 atoms in the primitive cell.", "A method without structure_from relaxed the crystal itself. Its time sums all of its runs on this crystal, with any search of magnetic orders. A method with structure_from starts from that ground state, whose runs its time leaves out, and so does one with relaxed_again_from, which then relaxes the crystal by its own method. Runs on elements and free atoms, which many crystals share, are mostly left out too. Machines differ, so like runs' times can differ severalfold. K-points are counted before symmetry."], "calculated": {"the local density approximation": [{"method": "LDA", "program": "our DFT code", "values": {"volume": 25.97, "a": 11.878, "b": 12.659, "c": 4.144}, "vCPU_hours": 0.73, "longest_run": "Our DFT code, LDA single point (24 atoms, 96 k-points): 89 s on 4 vCPUs (Intel Xeon)"}], "GGAs": [{"method": "AM05", "program": "VASP 6.6.1", "values": {"volume": 27.09, "a": 12.076, "b": 12.852, "c": 4.189}}, {"method": "BLYP", "program": "our DFT code", "values": {"volume": 30.48, "a": 12.613, "b": 13.48, "c": 4.302}, "vCPU_hours": 0.68, "longest_run": "Our DFT code, BLYP single point with band energies (24 atoms, 32 k-points, bands at 70 k-points): 77 s on 16 vCPUs (Intel Xeon)"}, {"method": "PBE", "program": "VASP 6.6.1", "values": {"volume": 28.37, "a": 12.273, "b": 13.091, "c": 4.237}}, {"method": "PBE", "program": "our DFT code", "values": {"volume": 28.37, "a": 12.274, "b": 13.087, "c": 4.238}, "vCPU_hours": 0.58, "longest_run": "Our DFT code, PBE single point (24 atoms, 96 k-points): 1.7 min on 4 vCPUs (Intel Xeon)"}, {"method": "PBEsol", "program": "our DFT code", "values": {"volume": 26.76, "a": 12.011, "b": 12.792, "c": 4.181}, "vCPU_hours": 0.76, "longest_run": "Our DFT code, PBEsol single point (24 atoms, 96 k-points): 93 s on 4 vCPUs (Intel Xeon)"}, {"method": "PBEsol", "program": "VASP 6.6.1", "values": {"volume": 26.77, "a": 12.011, "b": 12.796, "c": 4.181}}, {"method": "revPBE", "program": "our DFT code", "values": {"volume": 29.24, "a": 12.424, "b": 13.234, "c": 4.268}, "vCPU_hours": 0.75, "longest_run": "Our DFT code, revPBE single point (24 atoms, 64 k-points): 86 s on 4 vCPUs (Intel Xeon)"}, {"method": "RPBE", "program": "our DFT code", "values": {"volume": 29.59, "a": 12.483, "b": 13.297, "c": 4.278}, "vCPU_hours": 0.56, "longest_run": "Our DFT code, RPBE single point (24 atoms, 64 k-points): 86 s on 4 vCPUs (Intel Xeon)"}], "GGAs with dispersion forces": [{"method": "BEEF-vdW", "program": "VASP 6.6.1", "values": {"volume": 28.94, "a": 12.375, "b": 13.187, "c": 4.257}}, {"method": "optB86b-vdW", "program": "VASP 6.6.1", "values": {"volume": 27.45, "a": 12.119, "b": 12.923, "c": 4.206}}, {"method": "optB88-vdW", "program": "VASP 6.6.1", "values": {"volume": 28.03, "a": 12.207, "b": 13.041, "c": 4.226}}, {"method": "PBE+D3", "program": "our DFT code", "values": {"volume": 27.09, "a": 12.063, "b": 12.863, "c": 4.19}, "vCPU_hours": 0.55, "longest_run": "Our DFT code, PBE+D3 single point (24 atoms, 96 k-points): 94 s on 4 vCPUs (Intel Xeon)"}, {"method": "rev-vdW-DF2", "program": "VASP 6.6.1", "values": {"volume": 27.52, "a": 12.13, "b": 12.936, "c": 4.209}}, {"method": "revPBE+D3", "program": "our DFT code", "values": {"volume": 26.78, "a": 12.016, "b": 12.812, "c": 4.174}, "vCPU_hours": 0.52, "longest_run": "Our DFT code, revPBE+D3 single point (24 atoms, 96 k-points): 88 s on 4 vCPUs (Intel Xeon)"}, {"method": "rVV10", "program": "VASP 6.6.1", "values": {"volume": 28.74, "a": 12.314, "b": 13.162, "c": 4.256}}, {"method": "vdW-DF-cx", "program": "VASP 6.6.1", "values": {"volume": 26.94, "a": 12.036, "b": 12.822, "c": 4.19}}, {"method": "vdW-DF2", "program": "VASP 6.6.1", "values": {"volume": 30.85, "a": 12.647, "b": 13.524, "c": 4.329}}, {"method": "vdW-DF3-opt2", "program": "VASP 6.6.1", "values": {"volume": 27.33, "a": 12.098, "b": 12.903, "c": 4.202}}], "meta-GGAs": [{"method": "LAK", "program": "VASP 6.6.1", "values": {"volume": 29.51, "a": 12.454, "b": 13.32, "c": 4.27}}, {"method": "MS2", "program": "VASP 6.6.1", "values": {"volume": 27.59, "a": 12.159, "b": 12.942, "c": 4.208}}, {"method": "revTPSS", "program": "VASP 6.6.1", "values": {"volume": 27.55, "a": 12.15, "b": 12.89, "c": 4.221}}, {"method": "r²SCAN", "program": "our DFT code", "values": {"volume": 28.11, "a": 12.228, "b": 13.06, "c": 4.225}, "vCPU_hours": 0.33, "longest_run": "Our DFT code, r²SCAN single point (24 atoms, 20 k-points, spin-polarised): 30 s on 4 vCPUs (AMD EPYC)"}, {"method": "r²SCAN", "program": "VASP 6.6.1", "values": {"volume": 28.1, "a": 12.23, "b": 13.062, "c": 4.223}}, {"method": "r²SCAN+D3", "program": "our DFT code", "values": {"volume": 27.54, "a": 12.134, "b": 12.959, "c": 4.203}, "vCPU_hours": 0.41, "longest_run": "Our DFT code, r²SCAN+D3 single point (24 atoms, 20 k-points, spin-polarised): 80 s on 4 vCPUs (Intel Xeon)"}, {"method": "r²SCAN+D4", "program": "our DFT code", "values": {"volume": 27.74, "a": 12.166, "b": 12.995, "c": 4.211}, "vCPU_hours": 0.37, "longest_run": "Our DFT code, r²SCAN+D4 single point (24 atoms, 20 k-points, spin-polarised): 85 s on 4 vCPUs (Intel Xeon)"}, {"method": "r²SCAN+rVV10", "program": "our DFT code", "values": {"volume": 27.56, "a": 12.138, "b": 12.955, "c": 4.207}, "vCPU_hours": 0.39, "longest_run": "Our DFT code, r²SCAN+rVV10 single point (24 atoms, 20 k-points, spin-polarised): 33 s on 16 vCPUs (Intel Xeon)"}, {"method": "SCAN", "program": "VASP 6.6.1", "values": {"volume": 27.96, "a": 12.217, "b": 13.032, "c": 4.215}}], "hybrid functionals": [{"method": "B3LYP", "program": "our DFT code", "values": {"volume": 29.66, "a": 12.519, "b": 13.347, "c": 4.261}, "vCPU_hours": 1.6, "longest_run": "Our DFT code, B3LYP relaxation (24 atoms, 12 k-points, 7 steps): 90 s on 32 vCPUs (AMD EPYC)"}, {"method": "HSE06", "program": "our DFT code", "values": {"volume": 27.92, "a": 12.209, "b": 13.036, "c": 4.21}, "vCPU_hours": 2.0, "longest_run": "Our DFT code, HSE06 relaxation (24 atoms, 12 k-points, 5 steps): 87 s on 32 vCPUs (AMD EPYC)"}, {"method": "HSE06", "program": "VASP 6.6.1", "values": {"volume": 27.82, "a": 12.185, "b": 13.008, "c": 4.213}}, {"method": "HSE06+D3", "program": "our DFT code", "values": {"volume": 26.29, "a": 11.926, "b": 12.741, "c": 4.152}, "vCPU_hours": 2.1, "longest_run": "Our DFT code, HSE06+D3 relaxation (24 atoms, 12 k-points, 6 steps): 1.8 min on 32 vCPUs (AMD EPYC)"}, {"method": "HSEsol", "program": "our DFT code", "values": {"volume": 26.89, "a": 12.033, "b": 12.85, "c": 4.174}, "vCPU_hours": 8.7, "longest_run": "Our DFT code, HSEsol relaxation (24 atoms, 12 k-points, 7 steps): 12 min on 32 vCPUs (AMD EPYC)"}, {"method": "PBE0", "program": "our DFT code", "values": {"volume": 27.91, "a": 12.215, "b": 13.033, "c": 4.208}, "vCPU_hours": 2.6, "longest_run": "Our DFT code, PBE0 relaxation (24 atoms, 12 k-points, 5 steps): 3.0 min on 32 vCPUs (AMD EPYC)"}, {"method": "r²SCAN0", "program": "our DFT code", "values": {"volume": 27.89, "a": 12.209, "b": 13.03, "c": 4.208}, "vCPU_hours": 1.9, "longest_run": "Our DFT code, r²SCAN0 relaxation (24 atoms, 12 k-points, 6 steps): 1.7 min on 32 vCPUs (AMD EPYC)"}, {"method": "r²SCANh", "program": "our DFT code", "values": {"volume": 28.02, "a": 12.212, "b": 13.055, "c": 4.217}, "vCPU_hours": 2.1, "longest_run": "Our DFT code, r²SCANh relaxation (24 atoms, 12 k-points, 5 steps): 1.7 min on 32 vCPUs (Intel Xeon)"}]}, "without_a_value": [{"methods": ["r²SCAN in ABINIT"], "why": "It gave no result. Our own script stopped ABINIT's run of band energies, because its log had been silent for 30 minutes. But ABINIT logs only the first k-point of such a run, so it was probably still working. That is listed as an error, though the stop was ours."}, {"methods": ["r²SCAN-L in VASP"], "why": "Our set-up doesn't run it."}, {"methods": ["OFR2 in VASP"], "why": "Our set-up doesn't run it."}]}